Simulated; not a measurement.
{"formula": "CuAlCr4Te8", "space_group": "F-43m", "property": "a calculation that gave no result", "of": {"calculation": "the electrons' response", "settings": {"functional": "hse06"}}, "method": {"name": "the electrons' response in HSE06, for the crystal as relaxed in r²SCAN+rVV10", "program": "dft"}, "notes": ["The remaining notes are on the crystal's structure and ground state.", "The ground state's band edges weren't searched for again with spin–orbit coupling, so its gap with that may be too wide. The ground state's two gaps alone don't show whether spin–orbit coupling has inverted the bands.", "Without a U, the gap in r²SCAN+rVV10 of a compound with moments on an open d shell can be several times too narrow.", "With spin–orbit coupling a gap in r²SCAN+rVV10 is usually too narrow, unless the bands are inverted, so it needn't be nearer the real one than the gap without.", "r²SCAN+rVV10 can choose the wrong magnetic order, or give one to a crystal that really has none."], "caution": "The crystal's structure or ground state is in some doubt; see the notes after the results.", "structure": {"cell": {"a": 11.305}, "sites": [["Cu", "4a", 0, 0, 0], ["Al", "4c", 0.25, 0.25, 0.25], ["Cr", "16e", 0.6285, 0.6285, 0.6285], ["Te", "16e", 0.384, 0.384, 0.384], ["Te", "16e", 0.8679, 0.8679, 0.8679]], "relaxed_in": "r²SCAN+rVV10", "starting_structure": "a calculated one, made by putting other elements into a structure from the Materials Project or the Crystallography Open Database and relaxing it with the learned potential PET-OMat"}, "ground_state": {"method": "r²SCAN+rVV10", "program": "dft", "energy_above_hull_meV_per_atom": 0, "magnetic_order": "antiferromagnetic", "kind_of_order_is_decided_in_this_method": false}, "notes_on_the_results": {"notes": ["It was stopped before it finished.", "The remaining notes are on the crystal's structure and ground state.", "The magnetic order is undecided, since the lowest states are too close to rank with confidence.", "The gap depends on the order: in r²SCAN+rVV10 and on the same k-points, another state, with a net moment of 12.0 μB per formula unit, has no gap."]}, "run_times": {"this_calculation": ["HSE06 single point (28 atoms, 18 k-points, spin-polarised): 2.8 min on 16 vCPUs (AMD EPYC).", "HSE06 DFPT permittivity and Born charges with their ground state, unfinished (28 atoms, 18 k-points, spin-polarised): 10 h on 32 vCPUs (AMD EPYC).", "Together these used 321 vCPU-hours."]}}